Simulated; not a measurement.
{"formula": "CaLa7Sc8O24", "space_group": "Pm", "property": "magnetic moments under pressure", "method": {"name": "r²SCAN, from cells of slightly less and more volume with the shape and atoms relaxed, at 0 K", "program": "dft", "known_error": "In our tests of r²SCAN on three strongly magnetic metals, the net moment's fall with pressure was within 12% of the measured one in two of them, but three times too small in YFe₂, and in 29 crystals whose d ln m/d ln V was 1 or more, another meta-GGA found no magnetic order in half, and typically differed by a factor of two in the rest."}, "notes": ["The remaining notes are on the crystal's structure and ground state.", "Without a U, r²SCAN can turn an insulating oxide or halide with moments into a metal.", "r²SCAN can give a metal moments that are too large, or that the real one lacks, and can choose the wrong order."], "caution": "The crystal's structure or ground state is in some doubt; see the notes after the results.", "structure": {"cell": {"a": 8.094, "b": 8.083, "c": 8.105, "beta": 91.25}, "sites": [["Ca", "1a", -0.0001, 0, 0.0002], ["La", "1a", 0.0112, 0, 0.5102], ["La", "1a", 0.4995, 0, 0.4992], ["La", "1a", 0.5121, 0, 0.0084], ["La", "1b", 0.4529, 0.5, 0.0429], ["La", "1b", 0.4658, 0.5, 0.5553], ["La", "1b", 0.9557, 0.5, 0.5461], ["La", "1b", 0.9661, 0.5, 0.0558], ["Sc", "2c", 0.2308, 0.2472, 0.7798], ["Sc", "2c", 0.2309, 0.2471, 0.2744], ["Sc", "2c", 0.7341, 0.2486, 0.2745], ["Sc", "2c", 0.7362, 0.2477, 0.7798], ["O", "1a", 0.1631, 0, 0.2445], ["O", "1a", 0.2624, 0, 0.8438], ["O", "1a", 0.6685, 0, 0.7426], ["O", "1a", 0.7625, 0, 0.3464], ["O", "1b", 0.2032, 0.5, 0.7132], ["O", "1b", 0.2976, 0.5, 0.3107], ["O", "1b", 0.6994, 0.5, 0.2126], ["O", "1b", 0.7957, 0.5, 0.811], ["O", "2c", 0.1911, 0.308, 0.0269], ["O", "2c", 0.2785, 0.198, 0.5267], ["O", "2c", 0.4825, 0.1971, 0.2304], ["O", "2c", 0.4835, 0.2988, 0.8234], ["O", "2c", 0.6863, 0.3017, 0.5268], ["O", "2c", 0.7817, 0.1963, 0.0275], ["O", "2c", 0.9829, 0.2054, 0.7234], ["O", "2c", 0.9828, 0.3041, 0.3227]], "relaxed_in": "r²SCAN", "starting_structure": "a guess, made by putting other elements into another crystal's structure, and relaxing or resizing it with learned potentials"}, "values": {"log_moment_slope_with_log_volume": null, "hydrostatic_bulk_modulus_GPa": 163}, "ground_state": {"method": "r²SCAN", "program": "dft", "energy_above_hull_meV_per_atom": 27, "magnetic_order": "ferromagnetic", "kind_of_order_is_decided_in_this_method": false}, "notes_on_the_results": {"notes": ["With 2% less and more volume (steps of 0.02 in ln V), and the shape and atoms relaxed, in the same magnetic order, the pressure changes by +3.39 and −3.12 GPa, which is a bulk modulus of 163 GPa. Each 1% of volume changes a by 0.31%, b by 0.36% and c by 0.33%, and the angles too.", "The moments are too weak for a slope, at 0.024 μB per atom. From the squeezed cell to the stretched one, the integral of the spin density's size is 0.023, 0.024 and 0.025 μB per atom.", "The remaining notes are on the crystal's structure and ground state.", "The magnetic order is undecided, since no order with opposed spins was tried.", "The ground state's Fermi level lies less than 0.1 eV below a gap of about 4.5 eV, with 1 hole between them for every 40 atoms. A functional without exact exchange, or a high symmetry, can spread out a carrier that the real crystal traps."]}, "run_times": {"this_property": ["r²SCAN relaxation in a fixed cell, 7 runs (40 atoms, 180 k-points, spin-polarised): from 2.5 min (2 steps) to 11 min (4 steps) on 16 vCPUs, summing to 30 min."]}}